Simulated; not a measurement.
{"formula": "PaSc2Os3", "space_group": "P-3m1", "property": "Bader charges", "method": {"name": "r²SCAN, with Bader's analysis of the density", "program": "our DFT code", "known_error": "In our tests on over 100 crystals, our DFT code's and VASP's mean charges of an element differed by 0.01 e in the median, and by about 0.3 e at most, in perchlorates, where our DFT code's match a calculation with all the electrons."}, "notes": ["Sites are numbered by element in the order of the structure's list, and are given only where an element's atoms differ by 0.05 e or more.", "A Bader charge is not an oxidation state: in a salt it's usually smaller, and in an alloy it also counts how the atoms share the space.", "Our own script averages the atoms' charges, and gives any maximum of the density on a bond between two like atoms of a non-metal or metalloid to those atoms.", "Electrons between the atoms, as in an electride, count as an atom's unless the density has a maximum there.", "The values leave out spin–orbit coupling.", "The remaining notes are on the crystal's structure and ground state.", "Few compounds of Pa have been made, so a missing competing phase is likelier than usual.", "DFT can miss strong correlation in the 5f bands of protactinium, so the real states at the Fermi level may be quite different."], "values": {"mean_charges_e": {"Pa": 1.4, "Sc": 1.58, "Os": -1.52}, "charges_of_unlike_sites_e": {"Os1": -1.59, "Os2": -1.49}, "mean_basin_volumes_Å3": {"Pa": 18.1, "Sc": 9.8, "Os": 23.2}}, "structure": {"cell": {"a": 4.68, "c": 5.664}, "sites": [["Pa", "1a", 0, 0, 0], ["Sc", "2d", "1/3", "2/3", 0.3452], ["Os", "1b", 0, 0, 0.5], ["Os", "2d", "1/3", "2/3", 0.8345]], "relaxed_in": "r²SCAN", "starting_structure": "a calculated one from the Alexandria database"}, "ground_state": {"method": "r²SCAN", "program": "our DFT code", "energy_above_hull_meV_per_atom": 1, "magnetic_order": "none"}, "run_times": {"this_property": ["Our DFT code, r²SCAN single point with Bader charges (6 atoms, 972 k-points): 36 s on 4 vCPUs (Intel Xeon)."]}}